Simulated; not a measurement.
{"formula": "MgCo3FeO8", "space_group": "C2/m", "property": "relaxed structure and formation energy", "method": {"name": "r²SCAN+U (U = 2.3 eV on Co and 2.5 eV on Fe)", "program": "dft", "known_error": "On oxides and halides with a U in our tests, it missed measured formation enthalpies by 0.03 eV per atom and volumes by 1% on average. Its competing phases and elements may have used any of our builds. Put on one zero, their energies agreed within 0.13 meV per atom in nine of ten, but about one magnetic run in fifty ended in another state."}, "notes": ["The hull is built from a list of measured and predicted phases of these elements, in the same method. Most of those were relaxed by a learned potential and then loosely by DFT, which in a few left the potential's cell as it was.", "The energies of the metals with a U, and of O₂, F₂ and Cl₂, each have a shift that is fitted to measured formation enthalpies.", "A label such as Co1 counts that element's sites, in the structure's order.", "The formation energy is relative to hcp Mg, Co's fitted energy, Fe's fitted energy and O₂'s fitted energy.", "The relaxed crystal is itself among the listed phases, one from the Materials Project.", "Its gap is called direct or indirect in the zone of the magnetic cell, which is twice as large as the crystal's primitive cell and folds its bands.", "In our tests on oxides, the gap in r²SCAN with a U missed measured ones by 0.5 eV on average, and was about as often too wide as too narrow.", "r²SCAN+U can choose the wrong magnetic order, or give one to a crystal that really has none."], "caution": "Some of these results are doubtful; see the notes after them.", "structure": {"cell": {"a": 9.876, "b": 5.685, "c": 5.837, "beta": 123.64}, "sites": [["Mg", "2a", 0, 0, 0], ["Co", "2c", 0, 0, 0.5], ["Co", "4f", 0.25, 0.25, 0.5], ["Fe", "2d", 0, 0.5, 0.5], ["O", "4i", 0.2317, 0, 0.6902], ["O", "4i", 0.2542, 0, 0.2898], ["O", "8j", 0.0219, 0.2375, 0.292]], "relaxed_in": "r²SCAN+U (U = 2.3 eV on Co and 2.5 eV on Fe)", "before_relaxation": {"source": "a calculated one from the Materials Project", "space_group": "C2/m", "cell": {"a": 10.137, "b": 5.726, "c": 5.992, "beta": 124.76}, "sites": [["Mg", "2a", 0, 0, 0], ["Co", "2c", 0, 0, 0.5], ["Co", "4f", 0.25, 0.25, 0.5], ["Fe", "2d", 0, 0.5, 0.5], ["O", "4i", 0.2524, 0, 0.7015], ["O", "4i", 0.2534, 0, 0.2883], ["O", "8j", 0.0224, 0.236, 0.2959]]}}, "values": {"formation_energy_eV_per_atom": -1.422, "energy_above_hull_meV_per_atom": 99, "band_gap_eV": 1.42, "gap_is_direct": false, "least_direct_gap_eV": 1.43, "density_g_per_cm3": 4.69, "volume_Å3_per_atom": 10.49, "magnetic_order": "antiferromagnetic", "kind_of_order_is_decided_in_this_method": false, "net_moment_μB_per_formula_unit": 0.0, "dimensions_of_bonding": 3, "is_polar": false, "nearest_neighbours_Å": {"Co–O": 1.87, "Fe–O": 2.01, "Mg–O": 2.09}, "neighbours": {"Mg": "6 O (4 at 2.09 and 2 at 2.11 Å) [MgO₆ octahedron, angles 79 to 101°]", "Co1": "6 O at 1.91 Å [CoO₆ octahedron, angles 81 to 99°]", "Co2": "6 O (2 at 1.87, 2 at 1.88 and 2 at 1.89 Å) [CoO₆ octahedron, angles 82 to 98°]", "Fe": "6 O (4 at 2.01 and 2 at 2.02 Å) [FeO₆ octahedron, angles 83 to 97°]", "O1": "3 Co (2 at 1.87 and 1 at 1.91 Å)", "O2 and O3": "2 Co at 1.88 to 1.91 Å, 1 Fe at 2.01 to 2.02 Å and 1 Mg at 2.09 to 2.11 Å"}, "shortest_distances_of_other_pairs_Å": {"Co–Co": 2.84, "Co–Fe": 2.84, "Mg–Co": 2.92}, "lowest_mixture_of_other_formulas": [{"formula": "MgCo2O4", "space_group": "Fd-3m", "share_of_atoms": 0.538, "formation_energy_eV_per_atom": -1.78, "structure_is_from": "the Materials Project"}, {"formula": "Fe2O3", "space_group": "R-3c", "share_of_atoms": 0.192, "formation_energy_eV_per_atom": -1.703, "structure_is_from": "the Materials Project"}, {"formula": "Co3O4", "space_group": "Fd-3m", "share_of_atoms": 0.179, "formation_energy_eV_per_atom": -1.309, "structure_is_from": "the Materials Project"}, {"formula": "O2", "share_of_atoms": 0.09}], "energy_above_that_mixture_meV_per_atom": 99}, "notes_on_the_results": {"notes": ["A learned potential took the first steps in at least one of the crystal's relaxations, and DFT finished the one that gave this structure. No distortion of lower symmetry was looked for, except any that an order of spins or orbitals brings, so the crystal may be unstable against one.", "The crystal's structure is within 0.1 Å of space group R-3m.", "Through its 6 O, Mg shares edges with 6 Co, and corners with 6 Fe. Through its 6 O, each Co shares edges with 2 Mg, 4 Co and 2 Fe. Through its 6 O, Fe shares edges with 6 Co, and corners with 6 Mg.", "Another structure of this formula, one from the Materials Project in space group C2/m, lies 35 meV per atom above the crystal.", "The magnetic order is undecided, since the lowest states are too close to rank with confidence.", "The gap depends on the order: in r²SCAN+U, though by rougher runs, another state, with a net moment of 5.0 μB per formula unit, has a gap that is about 0.3 eV narrower.", "Occupations of the d shells' natural orbitals, out of 1 for each spin, with U = 2.3 eV on Co and 2.5 eV on Fe: Co2, majority 1.00, 0.99 × 2, 0.56 × 2 and minority 0.99 × 2, 0.44, 0.40, 0.16; Co1, 0.99 × 2, 0.98, 0.35, 0.34 in both spins; Fe, majority 1.00 × 3, 0.99 × 2 and minority 0.26 × 2, 0.08 × 3.", "The electrons with a U may settle in several states, and this is the lowest that a search found in this cell. The orbitals with a U have less symmetry than the starting structure, and the atoms were free to follow."]}, "run_times": {"relaxation_and_ground_state": ["The learned potential PET-OMat, first guess at the structure, which DFT may not use (13 atoms): 8 s on 4 vCPUs (Intel Xeon).", "r²SCAN+U single point, 40 runs: from 7 s (13 atoms, 4×4×4 k-mesh, light settings) to 76 s (13 atoms, 4×4×4 k-mesh, spin-polarised) on 4 vCPUs (AMD EPYC), summing to 18 min.", "r²SCAN+U single point, 62 runs (spin-polarised): from 9 s (13 atoms, 5×5×5 k-mesh, light settings) to 72 s (26 atoms, 196 k-points) on 16 vCPUs, summing to 22 min.", "r²SCAN+U search for the lowest filling of the orbitals, 10 runs (spin-polarised, light settings): from 32 s to 12 min (both of those: 13 atoms, 3×3×3 k-mesh) on 4 vCPUs, summing to 33 min.", "r²SCAN+U search for the lowest filling of the orbitals (26 atoms, 12 k-points, spin-polarised, light settings): 27 s on 16 vCPUs (Intel Xeon).", "r²SCAN+U single point, 7 runs (13 atoms, 4×4×4 k-mesh, spin-polarised): 74 s to 6.6 min each on 4 vCPUs (AMD EPYC), summing to 24 min.", "r²SCAN+U single point, 8 runs (spin-polarised): from 24 s (13 atoms, 6×6×6 k-mesh, light settings) to 1.7 min (13 atoms, 4×4×4 k-mesh) on 16 vCPUs (AMD EPYC), summing to 6.0 min.", "r²SCAN+U relaxation, 28 runs: from 10 s (13 atoms, 5×5×5 k-mesh, spin-polarised, 2 steps) to 2.4 min (13 atoms, 294 k-points, spin-polarised, 16 steps) on 16 vCPUs, summing to 18 min.", "r²SCAN+U relaxation, 2 runs (13 atoms, 4×4×4 k-mesh, 9 steps): 27 to 29 s each on 4 vCPUs (AMD EPYC).", "r²SCAN+U single point, with its SCF unconverged (13 atoms, 4×4×4 k-mesh, spin-polarised): 2.2 min on 4 vCPUs (AMD EPYC).", "r²SCAN+U relaxation, with its SCF unconverged (13 atoms, 240 k-points, spin-polarised): 89 s on 16 vCPUs (AMD EPYC).", "r²SCAN+U relaxation, 2 runs (13 atoms, spin-polarised): 77 s (300 k-points, 2 steps) and 18 min (240 k-points, 10 steps) on 16 vCPUs (AMD EPYC).", "r²SCAN+U relaxation, 9 runs (spin-polarised): from 20 s (13 atoms, 4×4×4 k-mesh, 2 steps) to 11 min (13 atoms, 240 k-points, 18 steps) on 16 vCPUs (Intel Xeon), summing to 20 min.", "r²SCAN+U relaxation, 2 runs (13 atoms): 43 s (300 k-points, 5 steps) and 65 s (4×4×4 k-mesh, 9 steps) on 4 vCPUs (Intel Xeon).", "r²SCAN+U single point, 37 runs (spin-polarised): from 9 s (13 atoms, 48 k-points, light settings) to 66 s (26 atoms, 150 k-points) on 16 vCPUs (Intel Xeon), summing to 14 min.", "r²SCAN+U single point, 2 runs (13 atoms, 4×4×4 k-mesh): 8 s (light settings) and 89 s (spin-polarised) on 4 vCPUs (Intel Xeon).", "r²SCAN+U single point with band energies, 2 runs (26 atoms, 150 k-points, spin-polarised): 99 s (bands at 35 k-points) and 3.4 min (bands at 97 k-points) on 16 vCPUs (Intel Xeon).", "Together these used 34 vCPU-hours."]}}